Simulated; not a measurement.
{"formula": "LaBiSe", "space_group": "P4/nmm", "property": "band gap", "method": {"name": "HSE06, without phonons or spin–orbit coupling, but for the values that name the coupling", "program": "dft", "known_error": "In our tests HSE06 closed several narrow gaps, of up to 0.3 eV, and an optical one of 0.75 eV. A zero can also be false where the real crystal has a lower symmetry."}, "notes": ["The calculation keeps the crystal's symmetry, so it could miss a gap that needs orbitals or charges to order, or atoms to pair."], "values": {"band_gap_eV": 0.0, "band_gap_with_spin_orbit_eV": 0.0}, "structure": {"origin_choice": 2, "cell": {"a": 4.349, "c": 9.292}, "sites": [["La", "2c", 0.25, 0.25, 0.3039], ["Bi", "2a", 0.75, 0.25, 0], ["Se", "2c", 0.25, 0.25, 0.6303]], "relaxed_in": "r²SCAN+rVV10", "starting_structure": "a calculated one, made by putting other elements into a structure from the Materials Project or the Crystallography Open Database and relaxing it with the learned potential PET-OMat"}, "ground_state": {"method": "r²SCAN+rVV10", "program": "dft", "energy_above_hull_meV_per_atom": 0, "band_gap_eV": 0.0, "band_gap_with_spin_orbit_eV": 0.0, "magnetic_order": "none"}, "notes_on_the_results": {"notes": ["The valence and conduction bands overlap, by at least 0.28 eV.", "When HSE06 is made self-consistent with spin–orbit coupling, any gap is still under 0.05 eV.", "The remaining notes are on the crystal's structure and ground state.", "Spin–orbit coupling takes the ground state's density of states at the Fermi level from 0.06 to 0.08 per eV per atom."]}, "run_times": {"this_property": ["HSE06 single point with band energies (6 atoms, 72 k-points, bands at 13 k-points): 21 s on 16 vCPUs (AMD EPYC).", "HSE06+SOC single point with band energies (6 atoms, 72 k-points, bands at 3 k-points): 2.0 min on 16 vCPUs (AMD EPYC).", "Together these used 38 vCPU-minutes."]}}